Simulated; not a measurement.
{"fragment": "F", "formula": "F", "covered_by": "B*, 24 in the cell, or 23.8 a nm²", "face": "Rh(111)", "about": "Part of a network of reactions for the thermal atomic layer deposition of Rh on itself. The slab was cut from the crystal at rev-vdW-DF2's lattice (a = 3.811 Å), and is 6.6 Å thick, with its lowest 50% of atoms held. In rev-vdW-DF2's tests of this slab with Cl, CO and an adatom, a finer k-mesh than the energies' moved an energy of adsorption by up to 0.01 eV (0.6%), a wider cell (where the site was the same) by 0.04 eV (2.1%), and more held layers by 0.06 eV (3.0%), where the percentages are of those energies' mean size. The clean slab has no moment in rev-vdW-DF2, but r²SCAN+rVV10 has a magnetic state that is 3 meV an atom lower, which isn't used.", "method": "Plane-wave PAW DFT in our DFT code. rev-vdW-DF2 made the structures and vibrations, from starts that learned potentials proposed, and r²SCAN+rVV10, optB88-vdW and RPBE are single points on those structures. optB88-vdW is close kin to rev-vdW-DF2, so their agreement shows little. RPBE has no dispersion, so it binds large fragments too weakly, to the slab and to each other. A star marks what is adsorbed. Energies are electronic, with no zero-point energy unless they say so. PET-MAD ran with D3 dispersion. The slab is Rh64, with its lowest 32 atoms held, in a cell of 1.01 nm² by 25 Å, with a dipole correction. Its k-mesh is 2×2 shifted for structures and 3×3 shifted for energies, which are extrapolated from a Gaussian smearing of 0.2 eV. Each energy had a search for lower electronic states. rev-vdW-DF2's also tested for a magnet, and the other methods have spin only where it found one. In a bond or a structure the slab's atoms are marked (s) and the layer's (l), and z is from the slab's highest atom under the layer alone. Atoms count as bonded within 1.22 times the sum of their covalent radii plus 0.1 Å, and hollows of different stacking aren't told apart. Wavenumbers are with the slab held still, so by the reduced mass the stretch of a bond to one of its atoms is too low, by up to about half where that atom is much the lighter. The layer is held still too, so the stretch of a heavy atom's bond to one of its light atoms can be several times too low. The layer serves as the surface. Its atoms stay near their places in the lowest arrangement found in which all touch the slab, and none of the slab's moves by over about 1.8 Å. Each energy is taken against that layer alone. Whatever the equation names is added to the whole layer. Whether such a layer would form, or last at a process's temperature, isn't tested here.", "the_layer_alone_in_rev-vdW-DF2": {"copies_by_their_bonds": {"B to 3 Rh": 8, "B to 6 Rh": 6, "B to 4 Rh": 4, "B to 2 Rh": 3, "B to 5 Rh": 2, "B to 1 Rh": 1}, "contacts_of_bonding_length_between_copies": {"B–B": 23}, "copies_under_a_slab_atom": 8, "it_rebuilds_the_face": "It moves atoms of the slab by up to about 1.7 Å."}, "known_errors": ["Against 9 binding energies of H, O and small molecules on Ru, Rh and Ir, derived from measurements, the mean absolute error was 0.33 eV (29% of the mean size) in rev-vdW-DF2, 0.49 (43%) in r²SCAN+rVV10, 0.33 (29%) in optB88-vdW and 0.29 (25%) in RPBE. In rev-vdW-DF2, all of them were too strong. RPBE's error is mostly that of NH₃ and two alkanes, which it binds too weakly or not at all. In rev-vdW-DF2, 7 differences between them of over 0.2 eV (0.61 on average) were 25% off, and 100% had the right sign. So rev-vdW-DF2 missed our pass mark (0.2 eV and 25%, with differences under 50% off and 85% right in sign). Trends between faces are barely tested. No measured case had a halogen, a precursor or a large ligand, or was on Mo or a compound.", "That check is of clean faces. Among spectators only two values were checked, water's binding among O on Ru and CO's barrier to burning among O on Rh (with 0.44 of a layer, against the measured 0.5), and the mean absolute error was 0.18 eV (20% of the mean size) in rev-vdW-DF2, 0.33 (37%) in r²SCAN+rVV10, 0.18 (21%) in optB88-vdW and 0.27 (30%) in RPBE. These are too few for a pass.", "A lower arrangement may exist. A fragment that is no step's reactant has seldom had such a start.", "Of 161 random states and tops on covered faces, a search twice as long from another seed found one lower by over 0.1 eV for 29 (18%), by 1.12 eV at most, and only a higher one for 25. It found one for 1 of the 2 that had none.", "In 14 random cases with no spin in the narrower cells, VASP's r²SCAN+rVV10 gave the saddles' heights over their two ends within 0.008 eV of this program's on average (1.0% of their mean size), and 0.04 eV at worst."], "search": "The learned potential PET-MAD relaxed 32 starts. Another learned potential relaxed the lowest again, with more starts. DFT relaxed 2 of the proposed structures.", "reaction": "F(g) → F*", "its_energy_eV": {"covered": {"r²SCAN+rVV10": -5.96, "optB88-vdW": -6.05, "RPBE": -5.72, "signs": "agree"}, "clean": {"rev-vdW-DF2": -3.77, "r²SCAN+rVV10": -3.75, "optB88-vdW": -3.74, "RPBE": -3.23}}, "rise_from_the_clean_face_eV": {"r²SCAN+rVV10": -2.21, "optB88-vdW": -2.3, "RPBE": -2.49, "signs": "agree"}, "in_rev-vdW-DF2": {"bonded": "F to 1 B", "bonded_on_the_clean_face": "F to 3 Rh", "bonds_to_the_slab_Å": {"F1–B(l)": [1.32]}, "bader_charge_e": -0.84, "work_function_eV": {"the_layer_alone": 5.31, "with_it": 5.49}, "structure_Å": "F1 0.00 0.00 1.92; B(l) -0.40 0.12 0.67"}, "doubts": ["Some of these results are doubtful; see the notes after them."], "notes_on_the_results": {"doubts": ["F* moves distant atoms of the slab or the layer by up to 1.35 Å, so its energy may include a change of the face itself."]}, "run_times": ["a search for a fragment's layers with the learned potential PET-MAD (88 atoms): 3,239 s on 16 vCPUs (AMD EPYC).", "anneals by molecular dynamics, and relaxations with a learned potential, and not DFT (88 atoms): 125 s on one shared H100.", "relaxations with a learned potential, and not DFT, 2 runs (88 to 89 atoms): 2 to 8 s each on one shared H100.", "rev-vdW-DF2 relaxation of a slab in our DFT code, 7 runs (88 to 89 atoms): 79 to 445 s each on 16 vCPUs (AMD EPYC, Intel Xeon).", "rev-vdW-DF2 single point on a slab in our DFT code, with a search for lower electronic states, 4 runs (88 to 89 atoms): 64 to 688 s each on 16 vCPUs (AMD EPYC, Intel Xeon).", "a search for a fragment's poses with the learned potential PET-MAD (89 atoms): 151 s on 16 vCPUs (AMD EPYC).", "r²SCAN+rVV10 single point on a slab in our DFT code, with a search for lower electronic states, 2 runs (88 to 89 atoms): 220 to 361 s each on 16 vCPUs (Intel Xeon).", "optB88-vdW single point on a slab in our DFT code, with a search for lower electronic states, 2 runs (88 to 89 atoms): 52 to 68 s each on 16 vCPUs (AMD EPYC, Intel Xeon).", "RPBE single point on a slab in our DFT code, with a search for lower electronic states, 2 runs (88 to 89 atoms): 68 to 78 s each on 16 vCPUs (AMD EPYC, Intel Xeon).", "rev-vdW-DF2 force constants of an adsorbate by finite differences in our DFT code (89 atoms): 144 s on 16 vCPUs (Intel Xeon)."]}